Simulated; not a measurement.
{"formula": "C7H5IO", "space_group": "P2_1/c", "property": "relaxed structure and formation energy", "method": {"name": "r²SCAN+rVV10", "program": "dft", "known_error": "On molecular and organic crystals with hydrogen in our tests, none with a Hubbard U, it put 14 formation energies 0.1 eV per atom below their measured enthalpies, and made volumes 5% too small, on average. Its competing phases and elements may have used any of our builds. Put on one zero, their energies agreed within 0.13 meV per atom in nine of ten, but about one magnetic run in fifty ended in another state."}, "notes": ["The values with spin–orbit coupling rest on a further run, with no atom moved. All the others leave it out.", "The hull is built from a list of measured and predicted phases of these elements, in the same method. Most of those were relaxed by a learned potential and then loosely by DFT, which in a few left the potential's cell as it was.", "The formation energy leaves out zero-point energy, which matters with so much hydrogen.", "The cohesive energy is relative to free atoms, and not to free molecules.", "An organic compound can lie far above the hull and still keep, since its bonds change only over high barriers.", "The groups are judged by their atoms' distances, and leave out bonds to metals.", "A label such as C1 counts that element's sites, in the structure's order.", "The formation energy is relative to graphite, H₂ molecules, O₂ molecules and solid I₂.", "Our list of phases has no other structure of this formula, so none was compared.", "In a crystal of molecules, the gap in r²SCAN+rVV10 was typically 35 to 45% narrower than by G₀W₀ in our tests."], "values": {"formation_energy_eV_per_atom": -0.061, "energy_above_hull_meV_per_atom": 242, "cohesive_energy_eV_per_atom": 5.06, "band_gap_eV": 2.72, "gap_is_direct": true, "least_direct_gap_eV": 2.72, "density_g_per_cm3": 2.32, "volume_Å3_per_atom": 11.87, "magnetic_order": "none", "formation_energy_with_spin_orbit_eV_per_atom": -0.059, "band_gap_with_spin_orbit_eV": 2.67, "least_direct_gap_with_spin_orbit_eV": 2.67, "covalent_groups_of_non_metals_per_formula_unit": {"C7H5IO": 1}, "dimensions_of_bonding": 0, "is_polar": false, "nearest_neighbours_Å": {"C–H": 1.08, "C–O": 1.22, "C–C": 1.38, "C–I": 2.1}, "neighbours": {"C1, C2, C4 and C6": "1 H at 1.08 to 1.09 Å and 2 C at 1.38 to 1.40 Å (C–C–C 119 to 121°)", "C3": "3 C (2 at 1.40 and 1 at 1.46 Å)", "C5": "2 C at 1.39 and 1.40 Å (121° apart) and 1 I at 2.10 Å", "C7": "1 H at 1.11 Å, 1 O at 1.22 Å and 1 C at 1.46 Å (O–C–C 125°)", "H1, H2, H3, H4 and H5": "1 C at 1.08 to 1.11 Å", "O": "1 C at 1.22 Å", "I": "1 C at 2.10 Å"}, "lowest_mixture_of_other_formulas": [{"formula": "C", "share_of_atoms": 0.452}, {"formula": "(H3O)I·2H2O", "space_group": "Cc", "share_of_atoms": 0.262, "formation_energy_eV_per_atom": -0.923, "structure_is_by_analogy": true}, {"formula": "CH4", "space_group": "I-43m", "share_of_atoms": 0.238, "formation_energy_eV_per_atom": -0.258, "structure_is_from": "the Materials Project"}, {"formula": "I2", "share_of_atoms": 0.048}], "energy_above_that_mixture_meV_per_atom": 242}, "structure": {"cell": {"a": 7.778, "b": 12.708, "c": 6.734, "beta": 93.22}, "sites": [["C", "4e", 0.032, 0.1395, 0.0791], ["C", "4e", 0.0656, 0.103, 0.674], ["C", "4e", 0.0972, 0.6203, 0.7536], ["C", "4e", 0.1128, 0.637, 0.5504], ["C", "4e", 0.1929, 0.1233, 0.0041], ["C", "4e", 0.2106, 0.1039, 0.8022], ["C", "4e", 0.2519, 0.6255, 0.8865], ["H", "4e", 0.0175, 0.1537, 0.2356], ["H", "4e", 0.0775, 0.0885, 0.5169], ["H", "4e", 0.2393, 0.6485, 0.4937], ["H", "4e", 0.3362, 0.0892, 0.7462], ["H", "4e", 0.3732, 0.6381, 0.8109], ["O", "4e", 0.2529, 0.6199, 0.0676], ["I", "4e", 0.4144, 0.126, 0.1972]], "relaxed_in": "r²SCAN+rVV10", "before_relaxation": {"source": "a measured one from the Crystallography Open Database", "space_group": "P2_1", "cell": {"a": 6.912, "b": 13.152, "c": 7.81, "beta": 93.32}, "sites": [["C", "2a", 0.0214, 0, 0.1969], ["C", "2a", 0.0389, 0.4818, 0.1105], ["C", "2a", 0.1046, 0.4989, 0.9441], ["C", "2a", 0.1441, 0.2397, 0.9624], ["C", "2a", 0.159, 0.9663, 0.8748], ["C", "2a", 0.1713, 0.4776, 0.264], ["C", "2a", 0.216, 0.2261, 0.8004], ["C", "2a", 0.2188, 0.9842, 0.1786], ["C", "2a", 0.2733, 0.2394, 0.1052], ["C", "2a", 0.2891, 0.9672, 0.0169], ["C", "2a", 0.3964, 0.7314, 0.7554], ["C", "2a", 0.414, 0.2126, 0.7824], ["C", "2a", 0.4609, 0.7125, 0.076], ["C", "2a", 0.4718, 0.226, 0.0908], ["H", "2a", 0.0122, 0.2487, 0.9743], ["H", "2a", 0.0241, 0.5113, 0.695], ["H", "2a", 0.1183, 0.4688, 0.3698], ["H", "2a", 0.205, 0.955, 0.7669], ["H", "2a", 0.2262, 0.2483, 0.2133], ["H", "2a", 0.2359, 0.5094, 0.9309], ["H", "2a", 0.3292, 0.7034, 0.0889], ["H", "2a", 0.4206, 0.9566, 0.0048], ["H", "2a", 0.4499, 0.74, 0.6499], ["H", "2a", 0.4606, 0.2037, 0.6741], ["O", "2a", 0.2204, 0.7251, 0.7581], ["O", "2a", 0.347, 0.4848, 0.2608], ["I", "2a", 0.0257, 0.2291, 0.5815], ["I", "2a", 0.4096, 0.9808, 0.3971]]}}, "measured": ["The calculation began from the structure of COD 2006455 (Acta Crystallographica C, 1997, doi:10.1107/S0108270197006288)."], "notes_on_the_results": {"notes": ["DFT reaches this structure both by itself and after a learned potential has taken the relaxation's first steps. No distortion of lower symmetry was looked for, except any that an order of spins or orbitals brings, so the crystal may be unstable against one.", "Its volume ends 6% smaller than in the measured structure from which it began. The calculation leaves out thermal and zero-point expansion.", "The crystal's relaxation began in space group P2_1 with 56 atoms in the primitive cell, and ended within 0.03 Å of the higher symmetry of space group P2_1/c.", "The strongest bonds, judged by their lengths, form separate C₇H₅OI groups, and the shortest contact between those is H–H at 2.10 Å. Between atoms other than H it is O–I at 2.96 Å.", "No moments survive from a start with parallel spins.", "The band gap is direct, at Γ."]}, "run_times": {"relaxation_and_ground_state": ["The learned potential PET-MAD, first guess at the structure, which DFT may not use (56 atoms): 41 s on 4 vCPUs (AMD EPYC).", "r²SCAN+rVV10 single point, 3 runs (56 atoms): from 11 s (12 k-points) to 52 s (18 k-points, spin-polarised) on 16 vCPUs (Intel Xeon), summing to 96 s.", "r²SCAN+rVV10 relaxation, 5 runs (56 atoms): from 17 s (18 k-points, 2 steps) to 69 s (18 k-points, 11 steps) on 16 vCPUs (Intel Xeon), summing to 3.2 min.", "r²SCAN+rVV10 single point with band energies, 3 runs (56 atoms, 18 k-points): from 17 s (bands at 5 k-points) to 50 s (bands at 46 k-points) on 16 vCPUs (Intel Xeon), summing to 95 s.", "r²SCAN+rVV10+SOC single point with band energies (56 atoms, 12 k-points, bands at 12 k-points): 75 s on 16 vCPUs (Intel Xeon).", "Together these used 2.1 vCPU-hours."]}}